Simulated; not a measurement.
{"pair": "Ga–Bi", "atomic_numbers": [31, 83], "series": ["Short-range repulsion between Ga and another atom", "Short-range repulsion between Bi and another atom"], "about": "The energy of two neutral atoms as they're pushed together, over that of the separate atoms in the same method. It sets how an ion scatters and slows in plasma etching, sputtering and implantation. Each value is that of the lowest electronic state found with the nuclei at rest. A real collision can be too fast to stay in that state, and can eject electrons, and in a solid the neighbours change the last few eV.", "method": "All-electron calculations in PySCF, spin-unrestricted, with scalar relativity (spin-free X2C), Gaussian nuclei, density fitting and no spin–orbit coupling. The basis is Dyall's uncontracted all-electron triple-zeta one, to which we added even-tempered diffuse functions, and d and f functions in its gaps. It has no counterpoise correction. Of the functionals, r²SCAN is the main one, and only ωB97M-V has a term for dispersion.", "search": "At each distance r²SCAN searched the spins and the numbers of filled σ, π, δ and φ orbitals, in the like double-zeta basis, with real orbitals and the symmetry C2v. It moved one electron at a time, tried the neighbouring distances' configurations and orbitals, and tried opposite spins on the two atoms. The other methods ranked up to twelve of its configurations within 2 eV of its lowest, in that basis. Its own lowest few and each of theirs were then run in the triple-zeta basis, where each method gives its lowest. They all start from r²SCAN's orbitals, so they can miss a state that it puts higher or lacks, as where Hartree–Fock would part the two spins further, or slide into another of the same symmetry. No solution's stability was tested, so one may be a saddle point, and too high. For each free atom, up to eight within 2 eV were run in every method. A d-block atom was also run from every high-spin filling of its s and d orbitals, and of their hybrids. Under about 100 eV, Hartree–Fock then made a like search of its own for the pair, and gives the lower of its two results. MP2 and CCSD(T) weren't run on that search's states.", "correlated_methods": "CCSD(T) is unrestricted MP2 in the triple-zeta basis, plus the difference between CCSD(T) and MP2 in the double-zeta one, without its highest empty orbitals. For the pair it's the lowest over the configurations that are lowest in r²SCAN, ωB97M-V or MP2. A run with an amplitude over 0.6 has broken down, and isn't counted, for the pair or for an atom. CCSD(T) also needs the same Hartree–Fock determinant in both bases. So under 100 eV it isn't given where a jump in the difference between their MP2 correlation energies suggests otherwise, as at about 0.2% of points. MP2 and CCSD(T) correlate the outer 28 of the 114 electrons, and are given only at distances where a gap still lies between those and the rest. In MP2 tests of four heavy pairs that freeze shallow shells, that raised the repulsion by up to 4% at 20 to 110 eV, and by up to 16% at a few eV.", "formulas": "ZBL, Kr–C and Molière aren't calculations of this pair. They're the general screened Coulomb formulas that simulators of sputtering and implantation use, with the last two on Firsov's screening length, as in SDTrimSP's manual (Mutzke et al., report IPP 2019-02).", "numerical_checks": "A sample of 89 pairs was searched again, about twice as widely. Atoms with open d shells are the hardest to search, and there is one such atom in 39 of those pairs, and two in 14. Of the sample's 1845 distances, the second search was over 0.05 eV lower at 5 (at worst by 0.08 eV, for Mg–La at 2.2 Å, or 4% of its energy of 2.11 eV), and the first at 4 (at worst by 0.12 eV, for Br–Zr at 2 Å, or 7.1% of its energy of -1.67 eV). At 24 test geometries of 12 pairs, a much finer grid, exact integrals on the same density, and dropping fewer nearly dependent functions each moved r²SCAN's repulsion by at most 0.004 eV, and at most 0.7%.", "lab_check": "This sort of pair hasn't been checked against measurements, which we have only for pairs of noble gases. Pairs of noble gases missed our check against 26 curves of 14 pairs, which were fitted to the scattering of fast beams between 1954 and 1974, and mostly come from one review (Leonas, Sov. Phys. Usp. 15, 266 (1973)). At the middles of those curves, from 0.4 to 78 eV, r²SCAN's closest approach is off by a mean 5.4% (the mark was 5%, the signed mean is +3.7% and the worst 13%), CCSD(T)'s by 5.4% and the ZBL formula's by 9.7%. In its changes between pairs, of a mean 0.61 Å, r²SCAN is off by 21% (the mark was a third), with the right sign in 219 of the 222 over 0.1 Å.", "doubts": ["All the methods lack spin–orbit coupling, which is strong in Bi. In rough tests of six pairs with W, Pt, Pb or Bi (smeared r²SCAN without spin, in the double-zeta basis), it raised the repulsion by 8 to 48% at 2 to 5 eV, and moved it by up to 5% near 35 eV, and by at most 0.6% over 200 eV. So the last few eV are probably too low, and the free atom's spin needn't be the real one's."], "free_atoms_in_r²SCAN": {"Ga": {"spin": 1, "highest_filled_level_eV": -3.18}, "Bi": {"spin": 3, "highest_filled_level_eV": -5.56}}, "energies_eV": [{"distance_Å": 0.35, "r²SCAN": 8920.2, "LDA": 8898.3, "PBE0": 8914.4, "ωB97M-V": 8919.2, "Hartree–Fock": 8928.8, "ZBL": 9702.0, "Kr–C": 8722.4, "Molière": 9936.7}, {"distance_Å": 0.4, "r²SCAN": 6156.8, "LDA": 6139.1, "PBE0": 6152.6, "ωB97M-V": 6156.5, "Hartree–Fock": 6164.8, "ZBL": 6681.6, "Kr–C": 5950.4, "Molière": 7090.9}, {"distance_Å": 0.45, "r²SCAN": 4361.1, "LDA": 4346.0, "PBE0": 4357.8, "ωB97M-V": 4361.3, "Hartree–Fock": 4369.1, "ZBL": 4731.8, "Kr–C": 4169.3, "Molière": 5167.1}, {"distance_Å": 0.5, "r²SCAN": 3117.4, "LDA": 3104.8, "PBE0": 3114.7, "ωB97M-V": 3117.8, "Hartree–Fock": 3123.3, "ZBL": 3427.6, "Kr–C": 2986.7, "Molière": 3823.5}, {"distance_Å": 0.6, "r²SCAN": 1654.3, "LDA": 1645.8, "PBE0": 1652.6, "ωB97M-V": 1654.8, "Hartree–Fock": 1657.3, "ZBL": 1895.6, "Kr–C": 1615.6, "Molière": 2163.2}, {"distance_Å": 0.7, "r²SCAN": 945.6, "LDA": 939.2, "PBE0": 944.8, "ωB97M-V": 946.4, "Hartree–Fock": 949.2, "ZBL": 1105.1, "Kr–C": 921.6, "Molière": 1261.7}, {"distance_Å": 0.8, "r²SCAN": 570.1, "LDA": 564.3, "PBE0": 569.7, "ωB97M-V": 570.8, "Hartree–Fock": 575.7, "MP2": 570.9, "CCSD(T)": 571.9, "ZBL": 670.0, "Kr–C": 546.2, "Molière": 751.8}, {"distance_Å": 0.9, "r²SCAN": 349.0, "LDA": 344.3, "PBE0": 348.8, "ωB97M-V": 349.7, "Hartree–Fock": 354.3, "MP2": 349.1, "CCSD(T)": 350.2, "ZBL": 419.1, "Kr–C": 332.7, "Molière": 455.2}, {"distance_Å": 1.0, "r²SCAN": 215.0, "LDA": 211.2, "PBE0": 215.0, "ωB97M-V": 215.6, "Hartree–Fock": 219.4, "MP2": 214.6, "CCSD(T)": 215.7, "ZBL": 269.1, "Kr–C": 206.9, "Molière": 279.1}, {"distance_Å": 1.1, "r²SCAN": 133.9, "LDA": 130.9, "PBE0": 134.1, "ωB97M-V": 134.5, "Hartree–Fock": 137.7, "MP2": 133.3, "CCSD(T)": 134.3, "ZBL": 176.7, "Kr–C": 130.6, "Molière": 172.8}, {"distance_Å": 1.2, "r²SCAN": 84.53, "LDA": 81.96, "PBE0": 84.75, "ωB97M-V": 85.09, "Hartree–Fock": 87.97, "MP2": 83.91, "CCSD(T)": 84.73, "ZBL": 118.5, "Kr–C": 83.39, "Molière": 107.9}, {"distance_Å": 1.3, "r²SCAN": 53.92, "LDA": 51.67, "PBE0": 54.16, "ωB97M-V": 54.43, "Hartree–Fock": 57.17, "MP2": 53.3, "CCSD(T)": 54.06, "ZBL": 80.92, "Kr–C": 53.73, "Molière": 67.86}, {"distance_Å": 1.4, "r²SCAN": 34.55, "LDA": 32.52, "PBE0": 34.78, "ωB97M-V": 35.01, "Hartree–Fock": 37.7, "MP2": 33.97, "CCSD(T)": 34.67, "ZBL": 56.2, "Kr–C": 34.88, "Molière": 42.93}, {"distance_Å": 1.5, "r²SCAN": 22.05, "LDA": 20.2, "PBE0": 22.27, "ωB97M-V": 22.47, "Hartree–Fock": 25.14, "MP2": 21.52, "CCSD(T)": 22.17, "ZBL": 39.64, "Kr–C": 22.78, "Molière": 27.29}, {"distance_Å": 1.6, "r²SCAN": 13.89, "LDA": 12.17, "PBE0": 14.09, "ωB97M-V": 14.27, "Hartree–Fock": 16.9, "MP2": 13.4, "CCSD(T)": 14.0, "ZBL": 28.34, "Kr–C": 14.95, "Molière": 17.43}, {"distance_Å": 1.8, "r²SCAN": 4.971, "LDA": 3.464, "PBE0": 5.11, "ωB97M-V": 5.271, "Hartree–Fock": 7.784, "MP2": 4.557, "CCSD(T)": 5.048, "ZBL": 15.02, "Kr–C": 6.517, "Molière": 7.19}, {"distance_Å": 2.0, "r²SCAN": 1.185, "LDA": -0.17, "PBE0": 1.263, "ωB97M-V": 1.411, "Hartree–Fock": 3.317, "MP2": 0.828, "CCSD(T)": 1.206, "ZBL": 8.279, "Kr–C": 2.878, "Molière": 3.003}, {"distance_Å": 2.2, "r²SCAN": -0.628, "LDA": -1.527, "PBE0": -0.536, "ωB97M-V": -0.419, "Hartree–Fock": 1.135, "MP2": -0.532, "CCSD(T)": -0.361, "ZBL": 4.7, "Kr–C": 1.284, "Molière": 1.267}, {"distance_Å": 2.4, "r²SCAN": -1.39, "LDA": -2.204, "PBE0": -1.32, "ωB97M-V": -1.199, "Hartree–Fock": 0.229, "MP2": -1.179, "CCSD(T)": -1.136, "ZBL": 2.728, "Kr–C": 0.578, "Molière": 0.539}], "closest_approach": {"about": "The turning point of a head-on collision with that energy in the centre-of-mass frame, by interpolating each method's energies.", "values": [{"energy_eV": 1, "distance_Å": {"r²SCAN": 2.015, "LDA": 1.913, "PBE0": 2.021, "ωB97M-V": 2.034, "Hartree–Fock": 2.22, "MP2": 1.984, "CCSD(T)": 2.019, "ZBL": 2.785, "Kr–C": 2.262, "Molière": 2.255}, "formulas'_errors_in_%_of_r²SCAN's_distance": {"ZBL": 38.2, "Kr–C": 12.3, "Molière": 11.9}, "of_the_methods_but_Hartree–Fock": {"spread_in_%_of_r²SCAN's_distance": 6.0, "against_ZBL": "all stop the atoms closer together"}}, {"energy_eV": 3, "distance_Å": {"r²SCAN": 1.885, "LDA": 1.818, "PBE0": 1.89, "ωB97M-V": 1.898, "Hartree–Fock": 2.021, "MP2": 1.863, "CCSD(T)": 1.885, "ZBL": 2.365, "Kr–C": 1.99, "Molière": 2.0}, "formulas'_errors_in_%_of_r²SCAN's_distance": {"ZBL": 25.5, "Kr–C": 5.6, "Molière": 6.1}, "of_the_methods_but_Hartree–Fock": {"spread_in_%_of_r²SCAN's_distance": 4.3, "against_ZBL": "all stop the atoms closer together"}}, {"energy_eV": 10, "distance_Å": {"r²SCAN": 1.667, "LDA": 1.636, "PBE0": 1.671, "ωB97M-V": 1.674, "Hartree–Fock": 1.736, "MP2": 1.658, "CCSD(T)": 1.669, "ZBL": 1.935, "Kr–C": 1.696, "Molière": 1.725}, "formulas'_errors_in_%_of_r²SCAN's_distance": {"ZBL": 16.1, "Kr–C": 1.7, "Molière": 3.5}, "of_the_methods_but_Hartree–Fock": {"spread_in_%_of_r²SCAN's_distance": 2.3, "against_ZBL": "all stop the atoms closer together"}}, {"energy_eV": 30, "distance_Å": {"r²SCAN": 1.432, "LDA": 1.417, "PBE0": 1.433, "ωB97M-V": 1.435, "Hartree–Fock": 1.456, "MP2": 1.427, "CCSD(T)": 1.432, "ZBL": 1.583, "Kr–C": 1.435, "Molière": 1.479}, "formulas'_errors_in_%_of_r²SCAN's_distance": {"ZBL": 10.6, "Kr–C": 0.3, "Molière": 3.3}, "of_the_methods_but_Hartree–Fock": {"spread_in_%_of_r²SCAN's_distance": 1.2, "against_ZBL": "all stop the atoms closer together"}}, {"energy_eV": 100, "distance_Å": {"r²SCAN": 1.163, "LDA": 1.157, "PBE0": 1.164, "ωB97M-V": 1.164, "Hartree–Fock": 1.171, "MP2": 1.162, "CCSD(T)": 1.164, "ZBL": 1.244, "Kr–C": 1.159, "Molière": 1.216}, "formulas'_errors_in_%_of_r²SCAN's_distance": {"ZBL": 6.9, "Kr–C": -0.3, "Molière": 4.6}, "of_the_methods_but_Hartree–Fock": {"spread_in_%_of_r²SCAN's_distance": 0.6, "against_ZBL": "all stop the atoms closer together"}}, {"energy_eV": 300, "distance_Å": {"r²SCAN": 0.931, "LDA": 0.928, "PBE0": 0.931, "ωB97M-V": 0.932, "Hartree–Fock": 0.935, "MP2": 0.931, "CCSD(T)": 0.932, "ZBL": 0.975, "Kr–C": 0.921, "Molière": 0.985}, "formulas'_errors_in_%_of_r²SCAN's_distance": {"ZBL": 4.7, "Kr–C": -1.0, "Molière": 5.8}, "of_the_methods_but_Hartree–Fock": {"spread_in_%_of_r²SCAN's_distance": 0.4, "against_ZBL": "all stop the atoms closer together"}}, {"energy_eV": 1000, "distance_Å": {"r²SCAN": 0.69, "LDA": 0.688, "PBE0": 0.689, "ωB97M-V": 0.69, "Hartree–Fock": 0.69, "ZBL": 0.719, "Kr–C": 0.685, "Molière": 0.744}, "formulas'_errors_in_%_of_r²SCAN's_distance": {"ZBL": 4.3, "Kr–C": -0.7, "Molière": 8.0}, "of_the_methods_but_Hartree–Fock": {"spread_in_%_of_r²SCAN's_distance": 0.2, "against_ZBL": "all stop the atoms closer together"}}, {"energy_eV": 3000, "distance_Å": {"r²SCAN": 0.506, "LDA": 0.505, "PBE0": 0.506, "ωB97M-V": 0.506, "Hartree–Fock": 0.506, "ZBL": 0.522, "Kr–C": 0.4993, "Molière": 0.542}, "formulas'_errors_in_%_of_r²SCAN's_distance": {"ZBL": 3.1, "Kr–C": -1.3, "Molière": 7.1}, "of_the_methods_but_Hartree–Fock": {"spread_in_%_of_r²SCAN's_distance": 0.1, "against_ZBL": "all stop the atoms closer together"}}]}, "momentum_transfer_cross_section": {"about": "The classical scattering integral of 1 − cos θ over the impact area, at that energy in the centre-of-mass frame, by our own quadrature. A calculated curve counts only where it's positive, so the pair's attraction is left out. The nuclear stopping is the energy that the moving atom loses to one at rest, integrated over the impact area, and so is that area times half its loss in a head-on collision. It's for the elements' mean masses, and leaves out electronic stopping.", "values": [{"energy_eV": 100, "area_Å²": {"r²SCAN": 4.85, "LDA": 4.8, "PBE0": 4.85, "ωB97M-V": 4.86, "Hartree–Fock": 4.92, "MP2": 4.83, "CCSD(T)": 4.85, "ZBL": 5.61, "Kr–C": 4.8, "Molière": 5.22}, "formulas'_errors_in_%_of_r²SCAN's_area": {"ZBL": 15.6, "Kr–C": -1.0, "Molière": 7.6}, "nuclear_stopping": {"Ga on Bi": {"energy_in_the_laboratory_eV": 133, "eV_Å²": {"r²SCAN": 243.0, "ZBL": 280.0}}, "Bi on Ga": {"energy_in_the_laboratory_eV": 400, "eV_Å²": {"r²SCAN": 727.0, "ZBL": 841.0}}}}, {"energy_eV": 300, "area_Å²": {"r²SCAN": 3.17, "LDA": 3.15, "PBE0": 3.17, "ωB97M-V": 3.18, "Hartree–Fock": 3.19, "MP2": 3.17, "CCSD(T)": 3.18, "ZBL": 3.51, "Kr–C": 3.12, "Molière": 3.51}, "formulas'_errors_in_%_of_r²SCAN's_area": {"ZBL": 10.7, "Kr–C": -1.7, "Molière": 10.7}, "nuclear_stopping": {"Ga on Bi": {"energy_in_the_laboratory_eV": 400, "eV_Å²": {"r²SCAN": 476.0, "ZBL": 527.0}}, "Bi on Ga": {"energy_in_the_laboratory_eV": 1199, "eV_Å²": {"r²SCAN": 1430.0, "ZBL": 1580.0}}}}, {"energy_eV": 1000, "area_Å²": {"r²SCAN": 1.82, "LDA": 1.81, "PBE0": 1.82, "ωB97M-V": 1.82, "Hartree–Fock": 1.83, "ZBL": 1.97, "Kr–C": 1.78, "Molière": 2.09}, "formulas'_errors_in_%_of_r²SCAN's_area": {"ZBL": 8.3, "Kr–C": -2.0, "Molière": 14.6}, "nuclear_stopping": {"Ga on Bi": {"energy_in_the_laboratory_eV": 1334, "eV_Å²": {"r²SCAN": 911.0, "ZBL": 987.0}}, "Bi on Ga": {"energy_in_the_laboratory_eV": 3997, "eV_Å²": {"r²SCAN": 2730.0, "ZBL": 2960.0}}}}, {"energy_eV": 3000, "area_Å²": {"r²SCAN": 1.0, "LDA": 0.999, "PBE0": 1.0, "ωB97M-V": 1.0, "Hartree–Fock": 1.0, "ZBL": 1.08, "Kr–C": 0.984, "Molière": 1.17}, "formulas'_errors_in_%_of_r²SCAN's_area": {"ZBL": 7.6, "Kr–C": -1.8, "Molière": 16.6}, "nuclear_stopping": {"Ga on Bi": {"energy_in_the_laboratory_eV": 4001, "eV_Å²": {"r²SCAN": 1500.0, "ZBL": 1620.0}}, "Bi on Ga": {"energy_in_the_laboratory_eV": 11992, "eV_Å²": {"r²SCAN": 4510.0, "ZBL": 4850.0}}}}]}, "electronic_states": {"about": "In r²SCAN. The screening is the energy as a share of the bare nuclei's repulsion. The spin is the excess of electrons with one spin over those with the other, or 2S. Where S² is well over S(S + 1), the determinant mixes several spin states, and its spin needn't be the true ground state's. Other methods' spins are given where their lowest configuration's differs. A dipole is positive if the second atom's end is. The next configuration's energy is over the lowest's, and is given only where one that was run lies within 1 eV. It has to differ in its numbers of σ, π, δ or φ electrons, or of doubly filled orbitals.", "values": [{"distance_Å": 0.35, "screening": 0.0843, "electrons": "40 σ, 46 π, 20 δ, 8 φ", "spin": 2, "S²": 2.01, "highest_filled_level_eV": -3.49, "dipole_D": -1.4, "next_configuration_eV": 0.24, "starts_tried": 28}, {"distance_Å": 0.4, "screening": 0.0665, "electrons": "40 σ, 48 π, 20 δ, 6 φ", "spin": 0, "S²": 1.0, "highest_filled_level_eV": -5.1, "dipole_D": -4.19, "spin_in_other_methods": {"LDA": 2, "PBE0": 2, "ωB97M-V": 2, "Hartree–Fock": 2}, "next_configuration_eV": 0.8, "starts_tried": 22}, {"distance_Å": 0.45, "screening": 0.053, "electrons": "40 σ, 48 π, 22 δ, 4 φ", "spin": 0, "S²": 1.05, "highest_filled_level_eV": -2.84, "dipole_D": -1.92, "spin_in_other_methods": {"LDA": 2, "PBE0": 2, "ωB97M-V": 2, "Hartree–Fock": 2}, "next_configuration_eV": 0.87, "starts_tried": 22}, {"distance_Å": 0.5, "screening": 0.0421, "electrons": "40 σ, 48 π, 22 δ, 4 φ", "spin": 0, "S²": 1.02, "highest_filled_level_eV": -1.75, "dipole_D": -1.32, "spin_in_other_methods": {"LDA": 2, "PBE0": 2, "ωB97M-V": 2, "Hartree–Fock": 2}, "next_configuration_eV": 0.19, "starts_tried": 20}, {"distance_Å": 0.6, "screening": 0.0268, "electrons": "42 σ, 48 π, 20 δ, 4 φ", "spin": 2, "S²": 2.01, "highest_filled_level_eV": -2.53, "dipole_D": 1.63, "spin_in_other_methods": {"LDA": 0, "ωB97M-V": 0}, "next_configuration_eV": 0.03, "starts_tried": 17}, {"distance_Å": 0.7, "screening": 0.0179, "electrons": "42 σ, 48 π, 20 δ, 4 φ", "spin": 2, "S²": 2.0, "highest_filled_level_eV": -2.46, "dipole_D": 1.41, "next_configuration_eV": 0.72, "starts_tried": 14}, {"distance_Å": 0.8, "screening": 0.0123, "electrons": "42 σ, 48 π, 20 δ, 4 φ", "spin": 0, "S²": 0.0, "highest_filled_level_eV": -2.54, "dipole_D": -1.45, "spin_in_other_methods": {"Hartree–Fock": 2}, "starts_tried": 12}, {"distance_Å": 0.9, "screening": 0.00848, "electrons": "42 σ, 48 π, 20 δ, 4 φ", "spin": 0, "S²": 0.0, "highest_filled_level_eV": -5.61, "dipole_D": -0.96, "starts_tried": 6}, {"distance_Å": 1.0, "screening": 0.0058, "electrons": "42 σ, 48 π, 20 δ, 4 φ", "spin": 0, "S²": 0.0, "highest_filled_level_eV": -7.24, "dipole_D": -0.06, "starts_tried": 5}, {"distance_Å": 1.1, "screening": 0.00398, "electrons": "42 σ, 48 π, 20 δ, 4 φ", "spin": 0, "S²": 0.0, "highest_filled_level_eV": -7.22, "dipole_D": 0.24, "starts_tried": 5}, {"distance_Å": 1.2, "screening": 0.00274, "electrons": "42 σ, 48 π, 20 δ, 4 φ", "spin": 0, "S²": 0.0, "highest_filled_level_eV": -6.87, "dipole_D": 0.22, "starts_tried": 5}, {"distance_Å": 1.3, "screening": 0.00189, "electrons": "42 σ, 48 π, 20 δ, 4 φ", "spin": 0, "S²": 0.0, "highest_filled_level_eV": -6.6, "dipole_D": 0.07, "starts_tried": 5}, {"distance_Å": 1.4, "screening": 0.00131, "electrons": "42 σ, 48 π, 20 δ, 4 φ", "spin": 0, "S²": 0.0, "highest_filled_level_eV": -6.36, "dipole_D": -0.12, "starts_tried": 6}, {"distance_Å": 1.5, "screening": 0.000893, "electrons": "42 σ, 48 π, 20 δ, 4 φ", "spin": 0, "S²": 0.0, "highest_filled_level_eV": -6.16, "dipole_D": -0.32, "starts_tried": 7}, {"distance_Å": 1.6, "screening": 0.0006, "electrons": "42 σ, 48 π, 20 δ, 4 φ", "spin": 0, "S²": 0.0, "highest_filled_level_eV": -5.97, "dipole_D": -0.51, "starts_tried": 7}, {"distance_Å": 1.8, "screening": 0.000241, "electrons": "42 σ, 48 π, 20 δ, 4 φ", "spin": 0, "S²": 0.0, "highest_filled_level_eV": -5.63, "dipole_D": -0.87, "next_configuration_eV": 0.95, "starts_tried": 7}, {"distance_Å": 2.0, "screening": 6.4e-05, "electrons": "42 σ, 48 π, 20 δ, 4 φ", "spin": 0, "S²": 0.0, "highest_filled_level_eV": -5.34, "dipole_D": -1.16, "spin_in_other_methods": {"Hartree–Fock": 2}, "next_configuration_eV": 0.19, "starts_tried": 13}, {"distance_Å": 2.2, "screening": -3.73e-05, "electrons": "43 σ, 47 π, 20 δ, 4 φ", "spin": 2, "S²": 2.01, "highest_filled_level_eV": -5.03, "dipole_D": -0.32, "spin_in_other_methods": {"MP2": 0}, "next_configuration_eV": 0.39, "starts_tried": 18}, {"distance_Å": 2.4, "screening": -9e-05, "electrons": "43 σ, 47 π, 20 δ, 4 φ", "spin": 2, "S²": 2.02, "highest_filled_level_eV": -4.74, "dipole_D": -0.73, "next_configuration_eV": 0.43, "starts_tried": 16}]}, "convergence_with_the_basis": [{"distance_Å": 0.5, "r²SCAN_eV": {"double_zeta": 3160.9, "triple_zeta": 3117.4, "quadruple_zeta": 3112.6}, "triple_over_quadruple_in_%": 0.2}, {"distance_Å": 0.9, "r²SCAN_eV": {"double_zeta": 353.9, "triple_zeta": 349.0, "quadruple_zeta": 347.6}, "triple_over_quadruple_in_%": 0.4}, {"distance_Å": 1.4, "r²SCAN_eV": {"double_zeta": 34.99, "triple_zeta": 34.55, "quadruple_zeta": 34.33}, "triple_over_quadruple_in_%": 0.6}, {"distance_Å": 1.8, "r²SCAN_eV": {"double_zeta": 5.066, "triple_zeta": 4.971, "quadruple_zeta": 4.904}, "triple_over_quadruple_in_%": 1.4}], "against_VASP": {"about": "How close VASP's PAW files can come. These are other runs than those above: r²SCAN without spin and with Fermi smearing of 0.3 eV, for the pair and its atoms, so that both codes treat spin and occupations alike. The values are free energies. VASP had its PBE-made files, a cubic box of 11 Å and the stated cutoff. Its error is against PySCF with all electrons, and includes those of its frozen cores, its overlapping spheres, its cutoff and its box, and that of PySCF's basis. The box's reached 3.5% in tests with Cs, at 3 eV. VASP's error is given as a percentage only where the all-electron repulsion is over 3 eV. A null is a run that didn't converge or finish, as VASP's may not where its spheres overlap far.", "values": [{"distance_Å": 1.1, "all_electrons_eV": 133.4, "VASP_eV": {"Ga and Bi at 400 eV": 65.82, "Ga_d and Bi_d at 400 eV": 84.98, "Ga_sv_GW and Bi_sv_GW at 900 eV": 134.7}, "error_in_%": {"Ga and Bi at 400 eV": -50.7, "Ga_d and Bi_d at 400 eV": -36.3, "Ga_sv_GW and Bi_sv_GW at 900 eV": 1.0}}, {"distance_Å": 1.2, "all_electrons_eV": 84.03, "VASP_eV": {"Ga and Bi at 400 eV": 50.36, "Ga_d and Bi_d at 400 eV": 58.37, "Ga_sv_GW and Bi_sv_GW at 900 eV": 83.47}, "error_in_%": {"Ga and Bi at 400 eV": -40.1, "Ga_d and Bi_d at 400 eV": -30.5, "Ga_sv_GW and Bi_sv_GW at 900 eV": -0.7}}, {"distance_Å": 1.3, "all_electrons_eV": 53.43, "VASP_eV": {"Ga and Bi at 400 eV": 37.5, "Ga_d and Bi_d at 400 eV": 41.27, "Ga_sv_GW and Bi_sv_GW at 900 eV": 53.5}, "error_in_%": {"Ga and Bi at 400 eV": -29.8, "Ga_d and Bi_d at 400 eV": -22.7, "Ga_sv_GW and Bi_sv_GW at 900 eV": 0.1}}, {"distance_Å": 1.4, "all_electrons_eV": 34.05, "VASP_eV": {"Ga and Bi at 400 eV": 27.01, "Ga_d and Bi_d at 400 eV": 29.16, "Ga_sv_GW and Bi_sv_GW at 900 eV": 34.58}, "error_in_%": {"Ga and Bi at 400 eV": -20.7, "Ga_d and Bi_d at 400 eV": -14.4, "Ga_sv_GW and Bi_sv_GW at 900 eV": 1.5}}, {"distance_Å": 1.5, "all_electrons_eV": 21.55, "VASP_eV": {"Ga and Bi at 400 eV": 18.68, "Ga_d and Bi_d at 400 eV": 20.08, "Ga_sv_GW and Bi_sv_GW at 900 eV": 21.98}, "error_in_%": {"Ga and Bi at 400 eV": -13.3, "Ga_d and Bi_d at 400 eV": -6.8, "Ga_sv_GW and Bi_sv_GW at 900 eV": 2.0}}, {"distance_Å": 1.6, "all_electrons_eV": 13.37, "VASP_eV": {"Ga and Bi at 400 eV": 12.28, "Ga_d and Bi_d at 400 eV": 13.24, "Ga_sv_GW and Bi_sv_GW at 900 eV": 13.59}, "error_in_%": {"Ga and Bi at 400 eV": -8.1, "Ga_d and Bi_d at 400 eV": -0.9, "Ga_sv_GW and Bi_sv_GW at 900 eV": 1.7}}, {"distance_Å": 1.8, "all_electrons_eV": 4.357, "VASP_eV": {"Ga and Bi at 400 eV": 4.169, "Ga_d and Bi_d at 400 eV": 4.62, "Ga_sv_GW and Bi_sv_GW at 900 eV": 4.413}, "error_in_%": {"Ga and Bi at 400 eV": -4.3, "Ga_d and Bi_d at 400 eV": 6.0, "Ga_sv_GW and Bi_sv_GW at 900 eV": 1.3}}, {"distance_Å": 2.0, "all_electrons_eV": 0.347, "VASP_eV": {"Ga and Bi at 400 eV": 0.27, "Ga_d and Bi_d at 400 eV": 0.419, "Ga_sv_GW and Bi_sv_GW at 900 eV": 0.363}}, {"distance_Å": 2.2, "all_electrons_eV": -1.412, "VASP_eV": {"Ga and Bi at 400 eV": -1.439, "Ga_d and Bi_d at 400 eV": -1.395, "Ga_sv_GW and Bi_sv_GW at 900 eV": -1.404}}, {"distance_Å": 2.4, "all_electrons_eV": -2.119, "VASP_eV": {"Ga and Bi at 400 eV": -2.12, "Ga_d and Bi_d at 400 eV": -2.11, "Ga_sv_GW and Bi_sv_GW at 900 eV": -2.111}}]}, "run_times": ["a free atom's levels in PySCF, in r²SCAN and then Hartree–Fock, to choose its frozen core, 2 runs (1 atoms): 3 to 11 s each on 16 vCPUs (AMD EPYC, Intel Xeon).", "all-electron runs of a free atom in PySCF: a search of its configurations in r²SCAN, and then LDA, PBE0, ωB97M-V, Hartree–Fock, MP2 and CCSD(T), 2 runs (1 atoms): 23 to 89 s each on 16 vCPUs (AMD EPYC).", "all-electron runs of the pair at each distance in PySCF: a search of its configurations in r²SCAN, and then LDA, PBE0, ωB97M-V, Hartree–Fock, MP2 and CCSD(T) (2 atoms): 3,907 s on 32 vCPUs (AMD EPYC).", "a search of the pair's configurations, in all-electron Hartree–Fock in PySCF (2 atoms): 1,391 s on 32 vCPUs (AMD EPYC).", "all-electron r²SCAN single points without spin in PySCF, of the pair and its atoms (2 atoms): 201 s on 16 vCPUs (AMD EPYC)."]}